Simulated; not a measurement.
{"formula": "C30H28N2O4S4", "space_group": "P-1", "property": "effective masses", "method": {"name": "r²SCAN+rVV10 without spin–orbit coupling or phonons, as the bare bands' conductivity masses, averaged over each edge's carriers at 300 K", "program": "The DFT code and BoltzTraP2 26.3.1"}, "notes": ["A carrier's mass is the harmonic mean over directions.", "The distance to the next band is the least at one k-point, among the states within 0.1 eV of the edge.", "A density-of-states mass gives the effective density of states at 300 K, and can lie under the conductivity mass where a band isn't parabolic.", "Values are capped at 50 mₑ. A heavier mass is only rough, and the interpolation's noise can make it far too light.", "Coordinates of k are in the reciprocal axes of the conventional cell."], "caution": "The crystal's structure or ground state is in some doubt; see the notes after the results.", "values": {"electron_mass_mₑ": 3.3, "electron_masses_by_direction_mₑ": {"at 20° from b": 1.5, "at 20° from the normal to the bc plane": 4.2, "normal to the ab plane": "over 50"}, "electron_density_of_states_mass_mₑ": 2.5, "effective_density_of_conduction_states_at_300_K_per_cm3": 9.8e+19, "conduction_bottom_at": "zone-boundary point k = (0.5, 0.5, 0.5)", "distance_to_the_next_conduction_band_eV": 0.31, "hole_mass_mₑ": 19, "hole_masses_by_direction_mₑ": {"at 16° from [110]": 11, "at 19° from [1−10]": 15, "normal to the ab plane": "over 50"}, "hole_density_of_states_mass_mₑ": 7.8, "effective_density_of_valence_states_at_300_K_per_cm3": 5.5e+20, "valence_top_at": "zone-boundary point k = (0, 0.5, 0)", "distance_to_the_next_valence_band_eV": 0.83}, "structure": {"cell": {"a": 5.096, "b": 5.311, "c": 24.919, "alpha": 84.81, "beta": 85.67, "gamma": 83.97}, "sites": [["C", "2i", -0.024, 0.1041, 0.2172], ["C", "2i", 0.0248, 0.8214, 0.436], ["C", "2i", 0.0642, 0.9876, 0.4738], ["C", "2i", 0.1009, 0.6765, 0.7064], ["C", "2i", 0.1171, 0.4297, 0.2605], ["C", "2i", 0.1855, 0.8722, 0.731], ["C", "2i", 0.1887, 0.8477, 0.3886], ["C", "2i", 0.2237, 0.1701, 0.9584], ["C", "2i", 0.2319, 0.4464, 0.1191], ["C", "2i", 0.3855, -0.0055, 0.7013], ["C", "2i", 0.3565, 0.0366, 0.3891], ["C", "2i", 0.3516, 0.3318, 0.1711], ["C", "2i", 0.4517, 0.8869, 0.6525], ["C", "2i", 0.4333, 0.2395, 0.9143], ["C", "2i", 0.5561, 0.4794, 0.9243], ["H", "2i", 0.1204, 0.315, 0.557], ["H", "2i", 0.0732, 0.3299, 0.9638], ["H", "2i", 0.1228, 0.0097, 0.9489], ["H", "2i", 0.1138, 0.3083, 0.1048], ["H", "2i", 0.1856, 0.7378, 0.3541], ["H", "2i", 0.0982, 0.614, 0.128], ["H", "2i", 0.3098, 0.1198, 0.9973], ["H", "2i", 0.3458, 0.2619, 0.8752], ["H", "2i", 0.357, 0.5503, 0.0365], ["H", "2i", 0.4, 0.6374, 0.9279], ["H", "2i", 0.5915, 0.0833, 0.9117], ["H", "2i", 0.48, 0.1508, 0.7137], ["H", "2i", 0.4668, 0.15, 0.1649], ["H", "2i", 0.5189, 0.541, 0.8145], ["O", "2i", 0.0349, 0.0411, 0.8172], ["O", "2i", 0.2491, 0.5982, 0.2689], ["N", "2i", 0.1521, 0.2901, 0.215], ["S", "2i", 0.2658, 0.6355, 0.6457], ["S", "2i", 0.3083, 0.1797, 0.4492]], "relaxed_in": "r²SCAN+rVV10", "starting_structure": "a measured one from the Crystallography Open Database"}, "ground_state": {"method": "r²SCAN+rVV10", "program": "dft", "energy_above_hull_meV_per_atom": 177, "magnetic_order": "none"}, "notes_on_the_results": {"notes": ["Electrons, whose edge lies at the zone-boundary point k = (0.5, 0.5, 0.5): 1.47 mₑ at 20° from b, 4.16 at 20° from the normal to the bc plane and 33000 normal to the ab plane, with a harmonic mean of 3.26. Their density-of-states mass, with all bands and valleys, is 2.48 mₑ. At the edge's own wavevector, the next band lies 0.35 eV higher. Among the states within 0.1 eV of the edge, that vertical distance falls to about 0.31 eV.", "Holes, whose edge lies at the zone-boundary point k = (0, 0.5, 0): 11.4 mₑ at 16° from [110], 15.3 at 19° from [1−10] and 1300 normal to the ab plane, with a harmonic mean of 19.5. Their density-of-states mass, with all bands and valleys, is 7.83 mₑ. At the edge's own wavevector, the next band lies 1.01 eV lower. Among the states within 0.1 eV of the edge, that vertical distance falls to about 0.83 eV.", "The remaining notes are on the crystal's structure and ground state.", "The crystal's relaxation moved far from the starting structure.", "Its volume ends 10% smaller than in the measured structure from which it began. The calculation leaves out thermal and zero-point expansion.", "In our tests on crystals of molecules, so narrow a gap in r²SCAN+rVV10 was typically 25 to 40% narrower than HSE06's, which may itself be too narrow."], "on_the_method": {"known_error": "We have no test on crystals of molecules or on bands as narrow as its electrons' and holes', whose masses depend strongly on the functional, and whose real carriers often hop as small polarons."}}, "run_times": {"this_property": ["r²SCAN+rVV10 single point with band energies, 5 runs (68 atoms, 25 k-points): from 17 s (bands at 42 k-points) to 1.7 min (bands at 320 k-points) on 16 vCPUs, summing to 4.6 min.", "BoltzTraP2, band interpolation and Boltzmann transport (68 atoms, 3 bands, 236 irreducible k-points): 3 s on 4 vCPUs (AMD EPYC).", "Together these used 74 vCPU-minutes."]}}